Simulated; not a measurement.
{"material": "amorphous SiO₂/largely crystalline HfO₂ with an oxide layer of Sm, at 3.6×10¹⁴ cations/cm²", "family": "thinner and thicker dipole layers between amorphous silica and largely crystalline hafnia", "design": {"dopant": "Sm", "codopant": null, "share": 50, "cations": 4}, "added_cations_1e14_per_cm2": {"Sm": 3.63}, "method": "Learned potentials made this structure. NEP89 quenched the two films, and PET-MAD relaxed them, and then, with every mass set to 25 u, melted the middle of the stack at 5000 K, held it at 3200 K for 4.5 ps, cooled it to 1400 K in 9 ps and then to 100 K, and relaxed it. r²SCAN in our DFT code at 500 eV (PAW, Γ point, dipole correction) then relaxed it for up to 12 steps, towards 0.12 eV/Å. Atoms tagged 0 stayed where the potentials put them, and those tagged 2 moved as one body. The undoped stacks' and crystalline oxides' values were calculated beforehand in our DFT code, with the same PAW files. A threshold shift is the vacuum step of a blank, which is the same stack with a layer of HfO₂, less this stack's. The learned potential is poor for open 4f shells, so it melted Y in place of Sm, and only the DFT relaxation tells the two apart. There Sm is trivalent, with its 4f electrons held in the core, so their levels are left out of the gap. The blank's layer has as many cations as this one. What HSE06 adds to the blank is taken from a blank with eight. No cell was tested for whether bonds still join the silica to the hafnia.", "check_against_measurements": "At this dose the method failed its check. With La, Al and Y, mean shifts from the blank were 0.165 V off, where predicting no shift gives 0.166, though the three came out in the measured order. From the stack with no layer, which wasn't the check's zero, they were 0.05 V off. The measured values were interpolated or scaled from other doses, and the other elements and quantities are unchecked at this one. No measured shift was compared for Sm.", "limits": "There is no silicon channel, gate metal or fixed charge, and the layer was put at the interface by hand. The potentials have no explicit long-range electrostatics. PET-MAD's energies favour large dipoles more than r²SCAN's do, so it probably exaggerates differences between layers. The slab's free faces can set its gap. The melt's height is fixed by an assumed volume for each oxide, which the added thickness mostly repeats.", "note": "This is one small glass. Its step scatters from glass to glass by 0.6 to 1.2 V, depending on the layer, so only the mean of many is a prediction. A state's shares are as our DFT code divides it among the atoms, and another division would give other shares.", "caution": "Some of these results are doubtful; see the notes after them.", "zero_of_the_shifts": "The blank only adds HfO₂ to HfO₂, which should shift nothing, yet its vacuum step lies 0.21 ± 0.05 V from that of the stack with no layer, for an unknown cause. So the zero of these shifts is unsure by about that much, and those from the blank were mostly more negative than the measured ones.", "threshold_shift_of_all_cells_V": {"mean": -0.344, "standard_error": 0.074, "cells": 128, "mean_from_the_stack_with_no_layer": -0.13}, "r2SCAN": {"vacuum_step_hafnia_less_silica_eV": -1.668, "slab_gap_eV": 4.269, "highest_filled_state_shares": {"Si": 0.01, "O": 0.95, "Hf": 0.03, "Sm": 0.01}, "lowest_empty_state_shares": {"Si": 0.0, "O": 0.4, "Hf": 0.6, "Sm": 0.0}, "threshold_shift_V": -0.195, "largest_force_left_eV_per_angstrom": 0.416, "dopants": {"Sm": {"effective_coordination_number": 5.25, "oxygen_bond_angstrom": 2.336, "share_of_its_oxygens_on_Si": 0.28, "share_of_its_oxygens_on_Hf": 0.78}}, "Si_O_Si_bridges": 45, "oxygens_on_one_Si": 6, "O_O_bonds": 0}, "structure_from_the_learned_potentials": {"cell_angstrom": [10.5, 10.5, 28.0], "elements": "Si O Si O O O O O O Si O O O O Si Si O Si O Si O O O O Si O Si Si O O Si O O Si Si Si O O O Si O Si O O O Si Si Si Si O O O O O O O O O O O Si Si O O Si O O Si O O O O Hf O O O O O O O O O O O Hf Hf Hf O Hf O O O O O Hf Hf O O Hf O Hf O O O Hf O O O O Hf Hf O O Hf O O O O Hf Hf O O Hf Hf O O Hf O O Hf O O O Hf Hf O O O Hf O Hf O Hf O O O O O O O Sm Sm Sm Sm", "tags": "1110101011001010111000011000011000001001101011011110011011100010000111001111212221121112122211122121222212112221222121112112111221111221122122221111111111", "positions_angstrom": [[3.898, 9.884, 11.576], [0.031, 0.97, 10.406], [9.471, 4.927, 12.683], [9.895, 1.526, 6.223], [6.493, 2.737, 12.69], [2.95, 8.216, 5.501], [2.98, 9.236, 12.77], [3.954, 6.67, 8.926], [8.495, 1.085, 11.971], [10.13, 0.758, 11.991], [7.539, 0.433, 5.454], [5.524, 9.154, 5.426], [1.508, 7.531, 11.704], [8.316, 4.594, 7.866], [6.633, 8.982, 10.827], [4.426, 3.384, 8.749], [4.884, 3.117, 14.861], [7.264, 4.331, 9.13], [1.964, 2.603, 10.399], [0.412, 2.685, 6.766], [1.203, 8.597, 7.412], [1.874, 0.763, 8.39], [1.94, 2.366, 6.35], [7.433, 5.608, 10.14], [7.103, 6.226, 11.626], [10.326, 4.081, 6.201], [7.068, 9.426, 5.896], [8.041, 10.284, 8.496], [0.317, 2.795, 8.395], [5.839, 8.156, 9.704], [1.33, 8.74, 12.762], [9.375, 7.399, 7.446], [2.1, 6.208, 6.995], [9.219, 7.242, 5.829], [4.06, 9.236, 6.156], [2.875, 1.327, 7.2], [0.137, 9.705, 12.258], [3.12, 4.274, 8.42], [8.546, 5.795, 5.504], [7.791, 2.572, 11.685], [5.524, 9.733, 11.81], [1.636, 7.568, 6.222], [7.414, 7.846, 11.642], [5.764, 4.244, 8.396], [7.452, 3.006, 10.113], [3.308, 2.499, 11.257], [8.265, 1.59, 6.332], [4.355, 8.21, 9.132], [0.603, 6.769, 10.616], [4.535, 2.944, 10.292], [7.578, 10.029, 10.019], [0.289, 7.352, 5.296], [3.415, 0.221, 6.157], [10.21, 5.761, 11.484], [3.509, 9.14, 10.186], [9.588, 9.929, 8.16], [2.476, 8.671, 16.864], [3.568, 0.953, 11.69], [9.588, 6.014, 17.099], [7.849, 1.303, 7.91], [10.303, 8.498, 8.21], [2.657, 5.803, 8.47], [1.503, 5.927, 9.58], [7.112, 9.356, 7.528], [8.732, 4.411, 6.323], [4.313, 8.902, 7.707], [8.168, 8.371, 5.295], [1.018, 1.748, 9.413], [9.065, 3.501, 12.043], [10.378, 7.931, 9.729], [4.19, 2.051, 7.846], [7.878, 3.098, 5.83], [4.287, 10.018, 17.297], [7.878, 3.435, 18.977], [1.734, 3.357, 16.249], [2.441, 5.952, 16.964], [0.775, 4.331, 22.704], [4.141, 3.234, 18.292], [4.277, 4.331, 22.704], [0.776, 9.58, 22.705], [9.528, 1.922, 20.695], [4.286, 0.804, 19.06], [10.213, 4.608, 14.069], [7.777, 9.579, 22.704], [7.844, 10.275, 16.986], [4.896, 4.358, 13.269], [5.888, 7.241, 18.56], [4.278, 9.58, 22.704], [2.587, 7.269, 18.52], [6.027, 9.897, 20.885], [6.025, 1.924, 20.695], [9.528, 9.896, 20.884], [6.491, 8.882, 17.542], [2.514, 0.684, 17.14], [0.771, 4.754, 17.296], [2.526, 8.429, 22.275], [4.273, 7.14, 22.642], [1.259, 8.263, 14.281], [9.528, 3.18, 22.277], [0.833, 3.312, 18.761], [4.277, 5.765, 21.174], [7.779, 4.33, 22.705], [7.779, 7.138, 22.645], [4.278, 1.89, 22.652], [9.692, 7.33, 18.594], [2.526, 4.649, 20.886], [6.154, 6.004, 17.022], [4.236, 8.503, 18.651], [9.528, 4.644, 20.882], [6.027, 3.179, 22.278], [9.528, 8.429, 22.276], [7.84, 0.857, 18.806], [0.777, 7.138, 22.649], [4.278, 0.518, 21.179], [2.521, 7.175, 20.691], [4.25, 6.029, 19.046], [0.778, 1.889, 22.65], [8.048, 5.707, 12.855], [7.827, 4.783, 17.477], [0.812, 9.952, 17.462], [2.529, 1.927, 20.697], [5.833, 0.912, 16.973], [9.56, 2.183, 18.531], [2.527, 3.181, 22.279], [0.732, 0.732, 19.055], [0.891, 8.506, 18.86], [2.536, 2.11, 18.565], [6.028, 4.647, 20.887], [6.028, 7.173, 20.693], [6.0, 2.249, 18.503], [7.812, 6.309, 19.014], [6.408, 3.481, 16.958], [9.458, 3.53, 16.887], [7.778, 0.515, 21.177], [0.776, 5.766, 21.175], [9.886, 0.916, 16.875], [4.534, 9.732, 15.311], [7.777, 1.888, 22.647], [0.778, 0.517, 21.178], [0.802, 6.002, 19.037], [7.779, 5.764, 21.175], [9.53, 7.172, 20.693], [6.027, 8.43, 22.275], [2.528, 9.901, 20.888], [5.62, 5.77, 12.03], [7.672, 0.358, 15.159], [9.386, 8.919, 17.367], [0.37, 1.578, 13.15], [4.2, 5.789, 14.549], [3.313, 3.504, 12.496], [5.801, 1.132, 14.597], [0.076, 2.661, 14.931], [4.384, 4.578, 16.472], [3.274, 7.889, 14.871]]}, "structure_after_r2SCAN": {"cell_angstrom": [10.5, 10.5, 28.0], "elements": "Si O Si O O O O O O Si O O O O Si Si O Si O Si O O O O Si O Si Si O O Si O O Si Si Si O O O Si O Si O O O Si Si Si Si O O O O O O O O O O O Si Si O O Si O O Si O O O O Hf O O O O O O O O O O O Hf Hf Hf O Hf O O O O O Hf Hf O O Hf O Hf O O O Hf O O O O Hf Hf O O Hf O O O O Hf Hf O O Hf Hf O O Hf O O Hf O O O Hf Hf O O O Hf O Hf O Hf O O O O O O O Sm Sm Sm Sm", "tags": "1110101011001010111000011000011000001001101011011110011011100010000111001111212221121112122211122121222212112221222121112112111221111221122122221111111111", "positions_angstrom": [[3.966, 9.915, 11.515], [0.077, 0.913, 10.4], [9.567, 4.956, 12.556], [9.895, 1.526, 6.223], [6.636, 2.862, 12.439], [2.95, 8.216, 5.501], [3.026, 9.36, 12.725], [3.954, 6.67, 8.926], [8.578, 1.141, 11.963], [10.215, 0.772, 12.002], [7.539, 0.433, 5.454], [5.524, 9.154, 5.426], [1.573, 7.58, 11.736], [8.316, 4.594, 7.866], [6.679, 8.946, 10.797], [4.426, 3.384, 8.749], [5.4, 3.328, 14.703], [7.277, 4.333, 9.086], [1.956, 2.614, 10.398], [0.412, 2.685, 6.766], [1.203, 8.597, 7.412], [1.874, 0.763, 8.39], [1.94, 2.366, 6.35], [7.532, 5.589, 10.09], [7.188, 6.211, 11.558], [10.326, 4.081, 6.201], [7.068, 9.426, 5.896], [8.041, 10.284, 8.496], [0.317, 2.795, 8.395], [5.88, 8.127, 9.677], [1.409, 8.773, 12.819], [9.375, 7.399, 7.446], [2.1, 6.208, 6.995], [9.219, 7.242, 5.829], [4.06, 9.236, 6.156], [2.875, 1.327, 7.2], [0.18, 9.729, 12.371], [3.12, 4.274, 8.42], [8.546, 5.795, 5.504], [7.957, 2.63, 11.516], [5.577, 9.69, 11.791], [1.636, 7.568, 6.222], [7.504, 7.83, 11.6], [5.764, 4.244, 8.396], [7.549, 2.972, 9.968], [3.29, 2.518, 11.263], [8.265, 1.59, 6.332], [4.388, 8.192, 9.116], [0.666, 6.866, 10.614], [4.504, 3.09, 10.341], [7.587, 10.045, 10.023], [0.289, 7.352, 5.296], [3.415, 0.221, 6.157], [10.187, 5.904, 11.407], [3.558, 9.132, 10.166], [9.588, 9.929, 8.16], [3.096, 9.203, 16.656], [3.686, 0.981, 11.54], [10.327, 6.512, 16.813], [7.849, 1.303, 7.91], [10.303, 8.498, 8.21], [2.657, 5.803, 8.47], [1.535, 5.975, 9.599], [7.112, 9.356, 7.528], [8.732, 4.411, 6.323], [4.313, 8.902, 7.707], [8.168, 8.371, 5.295], [1.021, 1.744, 9.407], [9.243, 3.549, 11.83], [10.433, 8.018, 9.742], [4.19, 2.051, 7.846], [7.878, 3.098, 5.83], [4.89, 10.524, 16.97], [8.632, 3.94, 18.67], [2.693, 3.823, 16.328], [3.111, 6.556, 16.65], [1.523, 4.862, 22.406], [4.955, 3.693, 18.161], [5.025, 4.862, 22.406], [1.524, 10.111, 22.407], [10.276, 2.453, 20.397], [4.996, 1.265, 18.743], [10.457, 4.701, 13.858], [8.524, 10.11, 22.406], [8.614, 10.719, 16.712], [4.979, 4.379, 13.074], [6.662, 7.685, 18.255], [5.026, 10.11, 22.406], [3.312, 7.811, 18.266], [6.775, 10.428, 20.587], [6.773, 2.455, 20.397], [10.276, 10.427, 20.586], [7.504, 9.217, 17.373], [3.198, 1.207, 16.794], [1.498, 5.268, 17.112], [3.274, 8.96, 21.977], [5.021, 7.67, 22.344], [1.494, 8.314, 14.339], [10.276, 3.711, 21.979], [1.53, 3.861, 18.6], [5.025, 6.296, 20.876], [8.527, 4.861, 22.407], [8.527, 7.669, 22.347], [5.026, 2.421, 22.354], [10.39, 7.84, 18.29], [3.274, 5.18, 20.588], [6.902, 6.434, 16.716], [5.022, 8.974, 18.234], [10.276, 5.175, 20.584], [6.775, 3.71, 21.98], [10.276, 8.96, 21.978], [8.596, 1.352, 18.537], [1.525, 7.669, 22.351], [5.026, 1.048, 20.881], [3.269, 7.706, 20.393], [4.951, 6.529, 18.742], [1.526, 2.42, 22.352], [8.087, 5.624, 12.804], [8.572, 5.234, 17.144], [1.511, 10.443, 17.234], [3.277, 2.458, 20.399], [6.586, 1.242, 16.695], [10.296, 2.7, 18.274], [3.275, 3.712, 21.981], [1.485, 1.279, 18.765], [1.593, 9.02, 18.657], [3.241, 2.676, 18.212], [6.776, 5.178, 20.589], [6.776, 7.704, 20.395], [6.753, 2.653, 18.207], [8.562, 6.742, 18.722], [7.197, 3.856, 16.638], [10.296, 4.026, 16.631], [8.526, 1.046, 20.879], [1.524, 6.297, 20.877], [10.616, 1.435, 16.582], [5.143, 10.007, 15.052], [8.525, 2.419, 22.349], [1.526, 1.048, 20.88], [1.533, 6.531, 18.748], [8.527, 6.295, 20.877], [10.278, 7.703, 20.395], [6.775, 8.961, 21.977], [3.276, 10.432, 20.59], [5.674, 5.806, 11.849], [8.416, 0.597, 14.851], [10.197, 9.419, 17.063], [0.562, 1.656, 13.028], [4.446, 5.882, 14.261], [3.269, 3.397, 12.61], [6.464, 1.299, 14.253], [0.918, 2.933, 14.727], [5.084, 4.967, 16.274], [3.669, 8.05, 14.731]]}, "notes_on_the_results": {"known_limit": "Where our DFT code holds a lanthanide's 4f shell in the core, it uses pslibrary's PAW files with an added f projector. That projector was set by agreement with VASP, so a repeat in VASP isn't wholly independent. "}, "run_times": ["melt and quench of 2 cells with the learned potential PET-MAD, 64 runs (154 atoms): 2,962 to 6,970 s each on 4 vCPUs (AMD EPYC).", "r²SCAN relaxation in our DFT code, 128 runs (154 atoms): 125 to 928 s each on 16 vCPUs (AMD EPYC, Intel Xeon).", "HSE06 single point in our DFT code, 4 runs (154 atoms): 391 to 704 s each on 16 vCPUs (AMD EPYC, Intel Xeon)."]}